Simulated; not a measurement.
{"formula": "NiPt12Zn3", "space_group": "P4/mmm", "property": "altermagnetism and spin splitting", "method": {"name": "r²SCAN", "program": "dft", "known_error": "Its classing of a given order agreed with a second analysis for all 137 antiferromagnets in our tests, so it is as sure as the calculated order and structure."}, "notes": ["In the calculated order, spins are opposed in all of the Ni–Ni pairs at 3.89 Å and in none at 5.50 Å. The real crystal's pattern can be another.", "The values leave out spin–orbit coupling.", "The remaining notes are on the crystal's structure and ground state.", "r²SCAN can give a metal moments that are too large, or that the real one lacks, and can choose the wrong order."], "values": {"is_altermagnet": false, "largest_spin_moment_within_a_sphere_μB": 0.99}, "structure": {"cell": {"a": 3.886, "c": 15.519}, "sites": [["Ni", "1a", 0, 0, 0], ["Pt", "1c", 0.5, 0.5, 0], ["Pt", "1d", 0.5, 0.5, 0.5], ["Pt", "2h", 0.5, 0.5, 0.2481], ["Pt", "4i", 0, 0.5, 0.1225], ["Pt", "4i", 0, 0.5, 0.3742], ["Zn", "1b", 0, 0, 0.5], ["Zn", "2g", 0, 0, 0.2495]], "relaxed_in": "r²SCAN", "starting_structure": "a calculated one from the Alexandria database"}, "ground_state": {"method": "r²SCAN", "program": "dft", "energy_above_hull_meV_per_atom": 2, "magnetic_order": "antiferromagnetic"}, "notes_on_the_results": {"notes": ["It isn't an altermagnet, since a translation takes one spin's atoms to the other's, which makes the two spins' bands the same at every k-point. None of the orders that were searched is one."]}}